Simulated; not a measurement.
{"formula": "Nb2Se", "space_group": "P4/nmm", "property": "electric field gradients and quadrupole couplings", "method": {"name": "r²SCAN+rVV10", "program": "dft", "known_error": "In our tests on 74 crystals, 83 quadrupole couplings of various elements lay typically 10% from the measured ones, and within 25% four times in five, though small ones can be far off."}, "notes": ["The gradients are for atoms at rest. Vzz is the tensor's principal value of largest size. A coupling is the size of eQVzz/h, for the isotope's tabulated quadrupole moment Q (Stone, IAEA, INDC(NDS)-0833, 2021). A site's number counts its element's sites in the structure's order."], "caution": "Some of these results are doubtful; see the notes after them.", "structure": {"origin_choice": 2, "cell": {"a": 3.389, "c": 9.931}, "sites": [["Nb", "2c", 0.25, 0.25, 0.076], ["Nb", "2c", 0.25, 0.25, 0.7565], ["Se", "2c", 0.25, 0.25, 0.3606]], "relaxed_in": "r²SCAN+rVV10", "starting_structure": "a calculated one from the Alexandria database"}, "values": {"sites": {"Nb1": {"Vzz_1e21_V_per_m2": 6.13, "asymmetry": 0.0, "Vzz_axis": "along c (towards a neighbouring Se)", "isotope": "93Nb", "quadrupole_coupling_size_MHz": 47.4, "highest_NQR_line_MHz": 7.91}, "Nb2": {"Vzz_1e21_V_per_m2": 1.06, "asymmetry": 0.0, "Vzz_axis": "along c", "isotope": "93Nb", "quadrupole_coupling_size_MHz": 8.19, "highest_NQR_line_MHz": 1.36}, "Se": {"Vzz_1e21_V_per_m2": 3.83, "asymmetry": 0.0}}}, "ground_state": {"method": "r²SCAN+rVV10", "program": "dft", "energy_above_hull_meV_per_atom": 7, "magnetic_order": "none"}, "notes_on_the_results": {"notes": ["By Löwdin's projections, Nb1's d orbitals hold 4.27 electrons, and dxy + dx²−y² − (dxz + dyz)/2 − dz² is +0.01, with z along the axis of Vzz; Nb2's d orbitals hold 4.29 electrons, and dxy + dx²−y² − (dxz + dyz)/2 − dz² is −0.17, with z along the axis of Vzz. These counts move charge from anions to cations, so they compare only between sites with like neighbours, and to about 0.03 electron. A positive imbalance makes Vzz more positive, but uneven p orbitals, which aren't counted, often outweigh it.", "At Se, a coarser mesh of k-points may change the gradient by up to a quarter, or by 0.04 × 10²¹ V/m² where it is small.", "The remaining notes are on the crystal's structure and ground state.", "The crystal lies 7 meV per atom above another structure of this formula, a measured one (COD 2106860) in space group C2/m."]}, "run_times": {"this_property": ["r²SCAN+rVV10 single point with electric field gradients (6 atoms, 3,468 k-points): 12 s on 16 vCPUs (AMD EPYC).", "r²SCAN+rVV10 single point with electric field gradients (6 atoms, 1,600 k-points): 23 s on 4 vCPUs (AMD EPYC).", "r²SCAN+rVV10 single point (6 atoms, 768 k-points): 17 s on 4 vCPUs (AMD EPYC).", "Together these used 5.9 vCPU-minutes."]}}